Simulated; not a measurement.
{"material": "amorphous SiO₂/largely crystalline HfO₂ with an oxide layer of 75% Sm and 25% Al", "family": "dipole layers between amorphous silica and largely crystalline hafnia", "design": {"dopant": "Sm", "codopant": "Al", "share": 25}, "added_cations_1e14_per_cm2": {"Al": 1.81, "Sm": 5.44}, "method": "Learned potentials made this structure. NEP89 quenched the two films, and PET-MAD relaxed them, and then, with every mass set to 25 u, melted the middle of the stack at 5000 K, held it at 3200 K for 4.5 ps, cooled it to 1400 K in 9 ps and then to 100 K, and relaxed it. r²SCAN in our DFT code at 500 eV (PAW, Γ point, dipole correction) then relaxed it for up to 12 steps, towards 0.12 eV/Å. Atoms tagged 0 stayed where the potentials put them, and those tagged 2 moved as one body. The undoped stacks' and crystalline oxides' values were calculated beforehand in our DFT code, with the same PAW files. A threshold shift is the vacuum step of a blank, which is the same stack with a layer of HfO₂, less this stack's. The learned potential is poor for open 4f shells, so it melted Y in place of Sm, and only the DFT relaxation tells the two apart. There Sm is trivalent, with its 4f electrons held in the core, so their levels are left out of the gap.", "check_against_measurements": "This method missed its check: for six elements, differences between mean shifts were 0.32 V off, where 0.25 was allowed and predicting no change gives 0.44. That supports a large change's direction, and not its size. The other quantities are unchecked. Measured with Al alone, in other stacks: +40 mV for each 10¹⁴/cm² (Suarez-Segovia et al., IEEE Electron Device Letters), and +0.12 V for 0.56 nm of its oxide (Zheng et al., IEEE Transactions on Electron Devices, 2022). No measured shift was compared for Sm.", "limits": "There is no silicon channel, gate metal or fixed charge, and the layer was put at the interface by hand. The potentials have no explicit long-range electrostatics. PET-MAD's energies favour large dipoles more than r²SCAN's do, so it probably exaggerates differences between layers. The slab's free faces can set its gap. The melt's height is fixed by an assumed volume for each oxide, which the added thickness mostly repeats.", "note": "This is one small glass. Its step scatters from glass to glass by 0.6 to 1.2 V, depending on the layer, so only the mean of many is a prediction. A state's shares are as our DFT code divides it among the atoms, and another division would give other shares.", "caution": "Some of these results are doubtful; see the notes after them.", "zero_of_the_shifts": "The blank only adds HfO₂ to HfO₂, which should shift nothing, yet its vacuum step lies 0.26 ± 0.05 V from that of the stack with no layer, for an unknown cause. So the zero of these shifts is unsure by about that much, and those from the blank were mostly more negative than the measured ones.", "threshold_shift_of_all_cells_V": {"mean": -0.41, "standard_error": 0.08, "cells": 128, "mean_from_the_stack_with_no_layer": -0.145}, "r2SCAN": {"vacuum_step_hafnia_less_silica_eV": 0.921, "slab_gap_eV": 3.018, "highest_filled_state_shares": {"O": 0.96, "Si": 0.0, "Hf": 0.04, "Sm": 0.0, "Al": 0.0}, "lowest_empty_state_shares": {"O": 0.68, "Si": 0.23, "Hf": 0.01, "Sm": 0.05, "Al": 0.03}, "threshold_shift_V": -1.689, "largest_force_left_eV_per_angstrom": 0.093, "dopants": {"Al": {"effective_coordination_number": 4.41, "oxygen_bond_angstrom": 1.836, "share_of_its_oxygens_on_Si": 0.7, "share_of_its_oxygens_on_Hf": 0.3}, "Sm": {"effective_coordination_number": 5.41, "oxygen_bond_angstrom": 2.328, "share_of_its_oxygens_on_Si": 0.57, "share_of_its_oxygens_on_Hf": 0.57}}, "Si_O_Si_bridges": 38, "oxygens_on_one_Si": 20, "O_O_bonds": 0}, "structure_from_the_learned_potentials": {"cell_angstrom": [10.5, 10.5, 29.0], "elements": "O Si Si O O Si Si O O Si O O O O O O Si Si O O O O O Si O O O O O Si O O Si Si Si O O O O O Si O Si O O Si O Si O O O O O O Si Si Si O Si O Si O O O O O Si Si Si O O O O O Hf O O O O O Hf O Hf O Hf O O O O Hf O O O O O Hf O Hf Hf O Hf O O Hf Hf O O O O Hf O O Hf O O Hf Hf O Hf Hf O Hf Hf O O O Hf O O O O Hf O Hf O O Hf Hf O O O O O O O Sm O O Sm Sm Sm Al O Sm Al O Sm O O O O O O O", "tags": "10001001011011011111001100001111101001110010110010011001110010110010011122221221212122121122222112222121121211221221121211111121211221122211111111111111111111111111", "positions_angstrom": [[9.024, 3.496, 10.569], [0.858, 0.258, 6.536], [0.683, 7.931, 6.188], [0.767, 7.976, 7.818], [10.29, 6.416, 10.577], [5.648, 7.048, 6.443], [1.409, 3.101, 6.601], [4.569, 6.802, 9.778], [6.904, 7.275, 5.391], [4.152, 2.446, 11.917], [1.749, 10.078, 11.829], [8.52, 2.298, 8.064], [4.791, 3.896, 12.222], [7.337, 10.174, 11.893], [2.857, 6.079, 7.908], [2.453, 1.417, 15.588], [5.471, 7.341, 16.809], [6.932, 1.228, 11.726], [9.654, 6.619, 14.276], [5.318, 1.333, 11.812], [10.346, 3.455, 6.343], [1.143, 9.414, 5.654], [0.621, 5.177, 12.669], [0.422, 0.301, 11.194], [4.306, 6.373, 5.787], [8.108, 4.556, 6.842], [7.948, 8.412, 7.475], [8.141, 2.042, 5.591], [0.831, 1.546, 10.262], [8.022, 2.839, 9.53], [7.783, 5.726, 11.553], [5.123, 6.502, 13.416], [5.133, 8.135, 13.229], [8.178, 8.204, 5.854], [7.001, 8.961, 10.918], [1.36, 10.481, 8.059], [1.685, 6.778, 5.66], [3.239, 2.484, 10.538], [6.383, 9.394, 9.486], [3.307, 1.897, 13.246], [8.206, 0.493, 6.144], [6.148, 6.028, 7.591], [0.701, 6.454, 13.779], [6.993, 0.261, 7.239], [5.734, 6.452, 18.158], [3.771, 2.041, 14.869], [1.627, 2.932, 8.188], [8.802, 3.104, 6.667], [10.433, 9.629, 10.094], [5.395, 8.51, 7.172], [6.852, 3.969, 9.093], [1.259, 4.139, 10.353], [2.296, 8.422, 9.685], [9.749, 0.4, 6.658], [2.838, 5.842, 6.314], [1.794, 2.729, 9.798], [8.682, 6.541, 10.477], [8.319, 8.092, 10.66], [6.639, 9.308, 7.908], [1.596, 1.596, 5.968], [0.979, 5.484, 11.105], [2.412, 4.269, 6.028], [5.932, 8.073, 11.755], [7.259, 1.596, 10.191], [9.667, 7.594, 5.665], [8.064, 9.692, 5.149], [3.067, 6.878, 9.347], [0.899, 9.18, 8.909], [7.376, 5.182, 8.159], [8.382, 6.117, 8.961], [1.139, 7.734, 12.898], [2.35, 6.375, 10.847], [4.483, 6.456, 22.039], [4.153, 8.206, 23.85], [3.004, 9.956, 23.424], [6.962, 4.706, 23.804], [4.091, 2.994, 18.186], [9.406, 8.209, 23.847], [7.005, 9.959, 21.844], [6.689, 6.772, 15.874], [0.341, 1.206, 22.318], [8.012, 3.231, 19.049], [5.598, 4.705, 22.326], [10.427, 7.5, 17.101], [3.008, 2.956, 23.422], [1.71, 4.711, 23.8], [7.555, 4.373, 14.504], [7.01, 6.45, 21.842], [6.302, 0.764, 17.702], [2.21, 7.035, 16.676], [4.481, 2.956, 22.031], [4.479, 9.959, 22.04], [9.732, 6.46, 22.034], [1.708, 1.206, 23.79], [9.405, 4.711, 23.851], [1.164, 10.066, 19.67], [1.735, 8.873, 15.836], [8.261, 6.456, 23.427], [5.596, 1.208, 22.329], [9.403, 1.202, 23.846], [8.259, 2.957, 23.432], [8.756, 5.147, 16.949], [1.755, 2.96, 21.838], [10.082, 2.855, 19.279], [7.364, 5.193, 18.674], [7.011, 2.957, 21.846], [0.149, 10.441, 18.007], [9.731, 2.96, 22.042], [10.494, 4.663, 20.069], [8.499, 3.271, 16.006], [9.725, 9.956, 22.029], [6.964, 8.206, 23.796], [8.715, 6.88, 15.988], [1.755, 9.953, 21.837], [1.76, 6.456, 21.838], [6.022, 2.515, 18.539], [0.116, 6.43, 19.079], [4.15, 1.211, 23.85], [10.306, 9.511, 16.406], [3.007, 6.455, 23.425], [1.399, 5.448, 17.679], [3.278, 2.894, 20.046], [4.33, 6.381, 19.737], [8.655, 6.582, 19.094], [10.441, 0.096, 14.738], [0.554, 8.151, 20.046], [0.346, 4.71, 22.323], [9.751, 2.896, 14.407], [1.712, 8.208, 23.794], [5.479, 8.92, 17.097], [5.228, 8.116, 20.253], [8.259, 9.956, 23.426], [6.961, 1.21, 23.805], [6.499, 10.368, 15.818], [10.152, 2.89, 17.252], [4.152, 4.702, 23.845], [0.345, 8.21, 22.319], [5.593, 8.207, 22.326], [8.026, 1.194, 15.413], [2.942, 0.086, 19.216], [3.193, 4.792, 20.192], [5.833, 4.737, 19.977], [1.672, 6.036, 14.963], [3.085, 7.385, 18.507], [0.088, 1.168, 20.27], [5.563, 5.726, 11.375], [6.55, 3.812, 16.982], [5.832, 9.061, 14.328], [4.942, 9.942, 19.184], [1.972, 3.338, 16.953], [8.836, 4.011, 12.723], [9.236, 1.226, 13.936], [5.187, 1.51, 20.135], [5.517, 4.933, 15.016], [2.279, 8.361, 11.708], [3.82, 3.583, 15.333], [2.01, 10.256, 14.132], [5.089, 1.149, 15.136], [1.621, 2.725, 18.959], [7.773, 2.011, 12.848], [3.632, 8.655, 12.832], [8.351, 8.94, 16.122], [4.169, 6.687, 16.082], [9.956, 0.756, 12.34]]}, "structure_after_r2SCAN": {"cell_angstrom": [10.5, 10.5, 29.0], "elements": "O Si Si O O Si Si O O Si O O O O O O Si Si O O O O O Si O O O O O Si O O Si Si Si O O O O O Si O Si O O Si O Si O O O O O O Si Si Si O Si O Si O O O O O Si Si Si O O O O O Hf O O O O O Hf O Hf O Hf O O O O Hf O O O O O Hf O Hf Hf O Hf O O Hf Hf O O O O Hf O O Hf O O Hf Hf O Hf Hf O Hf Hf O O O Hf O O O O Hf O Hf O O Hf Hf O O O O O O O Sm O O Sm Sm Sm Al O Sm Al O Sm O O O O O O O", "tags": "10001001011011011111001100001111101001110010110010011001110010110010011122221221212122121122222112222121121211221221121211111121211221122211111111111111111111111111", "positions_angstrom": [[9.009, 3.452, 10.558], [0.858, 0.258, 6.536], [0.683, 7.931, 6.188], [0.767, 7.976, 7.818], [10.245, 6.436, 10.609], [5.648, 7.048, 6.443], [1.409, 3.101, 6.601], [4.523, 6.814, 9.729], [6.904, 7.275, 5.391], [4.011, 2.349, 11.95], [1.46, 9.878, 11.83], [8.52, 2.298, 8.064], [4.718, 3.738, 12.414], [7.19, 10.142, 11.9], [2.857, 6.079, 7.908], [2.157, 1.091, 15.491], [5.006, 6.998, 16.726], [6.775, 1.193, 11.694], [9.467, 6.27, 14.064], [5.159, 1.248, 11.677], [10.346, 3.455, 6.343], [1.143, 9.414, 5.654], [0.631, 4.986, 12.567], [0.258, 0.257, 11.172], [4.306, 6.373, 5.787], [8.108, 4.556, 6.842], [7.948, 8.412, 7.475], [8.141, 2.042, 5.591], [0.842, 1.503, 10.317], [7.999, 2.809, 9.535], [7.74, 5.683, 11.532], [4.89, 6.35, 13.234], [4.954, 7.972, 13.081], [8.178, 8.204, 5.854], [6.926, 8.911, 10.928], [1.36, 10.481, 8.059], [1.685, 6.778, 5.66], [3.184, 2.598, 10.534], [6.368, 9.376, 9.478], [3.09, 1.726, 13.152], [8.206, 0.493, 6.144], [6.148, 6.028, 7.591], [0.556, 6.2, 13.744], [6.993, 0.261, 7.239], [5.203, 6.05, 18.043], [3.47, 1.76, 14.805], [1.627, 2.932, 8.188], [8.802, 3.104, 6.667], [10.314, 9.653, 9.973], [5.395, 8.51, 7.172], [6.852, 3.969, 9.093], [1.125, 4.147, 10.185], [2.239, 8.406, 9.69], [9.749, 0.4, 6.658], [2.838, 5.842, 6.314], [1.73, 2.716, 9.793], [8.634, 6.539, 10.503], [8.281, 8.09, 10.699], [6.639, 9.308, 7.908], [1.596, 1.596, 5.968], [0.908, 5.427, 11.04], [2.412, 4.269, 6.028], [5.874, 7.955, 11.687], [7.186, 1.588, 10.176], [9.667, 7.594, 5.665], [8.064, 9.692, 5.149], [3.021, 6.882, 9.333], [0.899, 9.18, 8.909], [7.376, 5.182, 8.159], [8.359, 6.128, 8.97], [1.077, 7.514, 12.955], [2.278, 6.33, 10.788], [3.884, 6.014, 21.914], [3.554, 7.764, 23.725], [2.405, 9.514, 23.299], [6.362, 4.264, 23.678], [3.586, 2.614, 18.078], [8.807, 7.767, 23.722], [6.405, 9.518, 21.719], [6.246, 6.441, 15.829], [-0.259, 0.764, 22.192], [7.49, 2.882, 18.93], [4.998, 4.264, 22.2], [9.894, 7.077, 16.906], [2.408, 2.514, 23.296], [1.11, 4.27, 23.675], [7.494, 4.47, 14.611], [6.411, 6.008, 21.717], [5.902, 0.422, 17.617], [1.771, 6.686, 16.672], [3.881, 2.514, 21.906], [3.88, 9.517, 21.914], [9.132, 6.018, 21.909], [1.109, 0.764, 23.665], [8.806, 4.27, 23.725], [0.582, 9.65, 19.56], [1.274, 8.478, 15.834], [7.661, 6.015, 23.302], [4.996, 0.767, 22.203], [8.804, 0.76, 23.72], [7.659, 2.516, 23.307], [8.397, 4.853, 17.042], [1.156, 2.518, 21.712], [9.539, 2.465, 19.256], [6.841, 4.871, 18.619], [6.411, 2.515, 21.72], [-0.431, 9.974, 17.878], [9.132, 2.518, 21.916], [9.891, 4.3, 19.95], [8.091, 2.973, 16.047], [9.125, 9.515, 21.904], [6.365, 7.764, 23.67], [8.254, 6.36, 15.723], [1.156, 9.512, 21.712], [1.16, 6.014, 21.712], [5.522, 2.157, 18.468], [-0.557, 6.05, 18.913], [3.55, 0.769, 23.724], [9.799, 9.084, 16.25], [2.408, 6.014, 23.3], [0.937, 5.142, 17.658], [2.733, 2.441, 19.93], [3.804, 5.942, 19.641], [8.006, 6.327, 19.083], [10.08, -0.265, 14.604], [-0.005, 7.712, 19.877], [-0.254, 4.269, 22.198], [9.505, 2.632, 14.509], [1.112, 7.766, 23.669], [5.055, 8.583, 16.958], [4.727, 7.648, 20.156], [7.659, 9.514, 23.301], [6.362, 0.769, 23.68], [6.198, 10.049, 15.772], [9.63, 2.5, 17.234], [3.552, 4.26, 23.719], [-0.255, 7.768, 22.194], [4.994, 7.766, 22.2], [7.705, 0.898, 15.327], [2.336, -0.201, 19.162], [2.679, 4.348, 20.086], [5.289, 4.298, 19.836], [1.386, 5.619, 14.952], [2.719, 7.131, 18.393], [-0.51, 0.724, 20.144], [5.507, 5.522, 11.237], [6.136, 3.429, 16.81], [5.586, 8.846, 14.228], [4.38, 9.506, 19.066], [1.47, 3.02, 16.831], [8.85, 3.946, 12.807], [8.981, 1.01, 13.923], [4.65, 1.124, 20.005], [5.13, 4.638, 14.824], [2.093, 8.21, 11.672], [3.433, 3.288, 15.283], [1.756, 9.853, 14.172], [4.784, 0.867, 15.039], [1.059, 2.357, 18.879], [7.53, 1.999, 12.853], [3.496, 8.54, 12.648], [7.896, 8.512, 15.867], [3.718, 6.392, 15.942], [9.736, 0.769, 12.251]]}, "notes_on_the_results": {"known_limit": "Where our DFT code holds a lanthanide's 4f shell in the core, it uses pslibrary's PAW files with an added f projector. That projector was set by agreement with VASP, so a repeat in VASP isn't wholly independent. "}, "run_times": ["melt and quench of 2 cells with the learned potential PET-MAD, 64 runs (164 atoms): 2,030 to 4,439 s each on 4 vCPUs (AMD EPYC, Intel Xeon).", "r²SCAN relaxation in our DFT code, 128 runs (164 atoms): 111 to 1,265 s each on 16 vCPUs (AMD EPYC, Intel Xeon).", "HSE06 single point in our DFT code, 4 runs (164 atoms): 467 to 897 s each on 16 vCPUs (AMD EPYC, Intel Xeon)."]}